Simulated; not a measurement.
{"formula": "Bi", "space_group": "R-3m", "property": "the elastic constants, and the bulk, shear and Young's moduli", "method": {"name": "small strains, starting from the crystal as relaxed in SCAN", "program": "VASP 6.6.1", "run_in": "SCAN", "as_run": ["VASP strained the relaxed crystal, in SCAN."], "in_general": "The cell is strained slightly along each independent direction, its atoms are relaxed, and the elastic constants are read from the stresses, in the ground state's own method and magnetic order. The moduli are Hill's means for a dense polycrystal at 0 K. They say how a perfect crystal gives at first, and nothing of when it yields or breaks. Our DFT code, VASP or ABINIT gives the forces and stresses, and our own scripts fit the constants to them. Outside our DFT code they also relax the atoms, and they correct VASP's stress for its cutoff."}, "notes": ["VASP strained the relaxed crystal, in SCAN."], "caution": "Some of these results are doubtful; see the notes after them.", "values": {"bulk_modulus_in_GPa": null, "shear_modulus_in_GPa": null, "Young's_modulus_in_GPa": null}, "structure": {"cell": {"a": 4.55, "c": 11.621}, "sites": [["Bi", "6c", 0, 0, 0.2358]], "relaxed_in": "SCAN", "starting_structure": "a measured one from the Crystallography Open Database"}, "notes_on_the_results": {"notes": ["Stiffness: no reliable result. The energy jumps in a strained cell, as it does where the electrons end in another state, so the stresses give no reliable elastic constants.", "A linear fit to the stresses all the same gives, in GPa, C₁₁ = 76.8, C₁₂ = 30.0, C₁₃ = 25.9, C₃₃ = 45.9, C₄₄ = −13.8, C₁₄ = 2.9 (atoms relaxed under strains of about 1%, x along a and y in the plane of a and b). By those the crystal would be mechanically unstable. These numbers may be far off, and don't count as results."]}, "run_times": {"this_calculation": ["The learned potential PET-OMat, finite-difference Hessian to precondition DFT's relaxation, 4 runs (2 atoms): 9 to 10 s each on 4 vCPUs (AMD EPYC), summing to 37 s.", "VASP, SCAN relaxation in a fixed cell for the elastic constants, 4 runs (2 atoms, 18×18×18 k-mesh): from 13 min (3 steps) to 22 min (5 steps) on 32 vCPUs, summing to 70 min.", "VASP, SCAN single point for the elastic constants (2 atoms, 18×18×18 k-mesh): 3.1 min on 16 vCPUs (AMD EPYC).", "Together these used 38 vCPU-hours."]}}